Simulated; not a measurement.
{"formula": "MnGaSn", "space_group": "I4/mmm", "property": "Bader charges", "method": {"name": "r²SCAN, with Bader's analysis of the density", "program": "our DFT code", "known_error": "In our tests on over 100 crystals, our DFT code's and VASP's mean charges of an element differed by 0.01 e in the median, and by about 0.3 e at most, in perchlorates, where our DFT code's match a calculation with all the electrons."}, "notes": ["A Bader charge is not an oxidation state: in a salt it's usually smaller, and in an alloy it also counts how the atoms share the space.", "Our own script averages the atoms' charges, and gives any maximum of the density on a bond between two like atoms of a non-metal or metalloid to those atoms.", "Electrons between the atoms, as in an electride, count as an atom's unless the density has a maximum there.", "The values leave out spin–orbit coupling.", "The remaining notes are on the crystal's structure and ground state.", "r²SCAN puts grey tin, the reference for Sn, about 0.1 eV per atom too far below white tin, the metal (against the real difference in Mehl et al., arXiv:2010.07168). So a metal's formation energy can be about 0.1 eV too high for each Sn atom, as our fit to measured intermetallics also finds, with a wide scatter. That changes its energy above the hull only where elemental Sn is a competing phase.", "r²SCAN can give a metal moments that are too large, or that the real one lacks, and can choose the wrong order.", "r²SCAN's large moments on Mn made several metals' volumes over 5% too large in our tests."], "caution": "The crystal's structure or ground state is in some doubt; see the notes after the results.", "values": {"mean_charges_e": {"Mn": 0.37, "Ga": -0.23, "Sn": -0.14}, "mean_basin_volumes_Å3": {"Mn": 13.4, "Ga": 18.5, "Sn": 24.8}}, "structure": {"cell": {"a": 4.257, "c": 12.514}, "sites": [["Mn", "4c", 0, 0.5, 0], ["Ga", "4e", 0, 0, 0.1315], ["Sn", "4e", 0, 0, 0.3495]], "relaxed_in": "r²SCAN", "starting_structure": "a calculated one from the Alexandria database"}, "ground_state": {"method": "r²SCAN", "program": "our DFT code", "energy_above_hull_meV_per_atom": 77, "magnetic_order": "antiferromagnetic", "kind_of_order_is_decided_in_this_method": false}, "notes_on_the_results": {"notes": ["The remaining notes are on the crystal's structure and ground state.", "The magnetic order is undecided, since the lowest states are too close to rank with confidence."]}, "run_times": {"this_property": ["Our DFT code, r²SCAN single point with Bader charges (12 atoms, 392 k-points, spin-polarised): 19 s on 16 vCPUs (AMD EPYC)."]}}